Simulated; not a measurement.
{"formula": "CaMn2(P2O7)2", "space_group": "P1", "property": "magnetic ground state among collinear orders", "method": {"name": "r²SCAN+U (U = 1.7 eV on Mn)", "program": "dft", "known_error": "On oxides and halides with a U in our tests, it told rightly whether a magnet has a net moment or is an antiferromagnet in 158 of 184, missed measured ordered moments by 0.3 μB on average, and gave an order to 10 of 11 that really have none. Its competing phases and elements may have used one too. Put on one zero, their energies agreed within 0.13 meV per atom in nine of ten, but about one magnetic run in fifty ended in another state."}, "notes": ["The moments are spins alone, and a site's is that within a sphere whose radius is about 0.4 of its atom's shortest bond.", "A label such as Mn1 counts that element's sites, in the structure's order.", "In our tests on oxides, the gap in r²SCAN with a U missed measured ones by 0.5 eV on average, and was about as often too wide as too narrow."], "caution": "Some of these results are doubtful; see the notes after them.", "values": {"magnetic_order": "ferrimagnetic", "kind_of_order_is_decided_in_this_method": true, "net_moment_μB_per_formula_unit": 0.0, "site_moments_μB": {"Mn1": 3.35, "Mn2": -3.34, "O1": 0.05, "O12": -0.05}, "list_of_orders": [{"order": "spins opposed in none of the Mn1–Mn2 pairs at 3.62 Å, all at 4.91 Å, all at 5.27 Å and none at 5.54 Å", "energy_meV_per_magnetic_atom": -1.6}, {"order": "the ground state's order (spins opposed in all of the Mn1–Mn2 pairs at 3.62 Å, all at 4.91 Å, all at 5.27 Å and all at 5.54 Å)", "energy_meV_per_magnetic_atom": -1.3}, {"order": "parallel spins", "energy_meV_per_magnetic_atom": 0}, {"order": "spins opposed in all of the Mn1–Mn2 pairs at 3.62 Å, none at 4.91 Å, none at 5.27 Å and all at 5.54 Å", "energy_meV_per_magnetic_atom": 0.3}]}, "structure": {"cell": {"a": 6.196, "b": 6.195, "c": 7.379, "alpha": 88.66, "beta": 65.09, "gamma": 82.62}, "sites": [["Ca", "1a", -0.0045, 0.0103, 0.0058], ["Mn", "1a", 0.2689, 0.4825, 0.1662], ["Mn", "1a", 0.591, 0.1831, 0.6934], ["P", "1a", 0.1314, 0.2227, 0.5827], ["P", "1a", 0.3763, 0.9732, 0.1918], ["P", "1a", 0.4753, 0.6935, 0.6807], ["P", "1a", 0.719, 0.4515, 0.2829], ["O", "1a", 0.1263, 0.4253, 0.4704], ["O", "1a", 0.2119, 0.7594, 0.7669], ["O", "1a", 0.2372, 0.7971, 0.1652], ["O", "1a", 0.265, 0.0243, 0.425], ["O", "1a", 0.2658, 0.2171, 0.717], ["O", "1a", 0.2989, 0.1729, 0.0912], ["O", "1a", 0.5457, 0.4856, 0.773], ["O", "1a", 0.568, 0.6361, 0.4466], ["O", "1a", 0.5873, 0.4378, 0.1497], ["O", "1a", 0.6197, 0.8733, 0.6885], ["O", "1a", 0.6377, 0.9122, 0.116], ["O", "1a", 0.7423, 0.2365, 0.3805], ["O", "1a", 0.8871, 0.1578, 0.7249], ["O", "1a", 0.9655, 0.5189, 0.1511]], "relaxed_in": "r²SCAN+U (U = 1.7 eV on Mn)", "starting_structure": "a calculated one from the Materials Project"}, "ground_state": {"method": "r²SCAN+U", "program": "dft", "energy_above_hull_meV_per_atom": 27}, "notes_on_the_results": {"notes": ["By their coarse meshes of k-points, the list's energies can be several meV off.", "Its opposed Mn moments are equal, as in an antiferromagnet, and it counts as ferrimagnetic only because no symmetry relates their sites. Spins are opposed in all of the Mn1–Mn2 pairs at 3.62 Å and in all at 4.91 Å.", "No state is clearly lower than this one, of those found from 16 collinear starts. The list's distances and energies, per Mn, are from rougher runs with fewer k-points, on the structure relaxed from parallel spins. With the full k-points, and relaxed only where that promised a gain, this state lies 1.3 meV per Mn below parallel spins. Relaxing this order promised next to no gain, so its structure is the one to which the parallel start relaxed. The list leaves out further states, from +1.1 up.", "The electrons with a U may settle in several states, and this is the lowest that a search found in this cell."]}}